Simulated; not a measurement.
{"formula": "Cs4RbK3I8", "space_group": "R-3m", "property": "orbital make-up of the electronic states", "method": {"name": "r²SCAN+rVV10, with Löwdin's projections of the states", "program": "our DFT code", "known_error": "In our tests on 61 crystals, our DFT code and VASP agreed within 0.05 eV on a centre and 1 point on a share nine times in ten, but another choice of orbitals often changes a share by 10 to 60% of itself, and typically moves a centre by 0.1 eV, or by 0.3 for an early metal's d and 0.7 for a metal's p."}, "notes": ["Our DFT code projects the states on free atoms' orbitals, made orthogonal by Löwdin's method, and our own script averages over energy, so counts and shares are approximate.", "A shell's centre is the mean energy of the middle 80% of its filled states, over all its element's atoms, and its marks are the means around their 10% and 90% points. Its count includes its share of the bonds, so a formally empty shell has one too.", "Energies are from the valence-band top, and states are counted down to −17 eV. A shell may have gaps between its marks, so its centre is a mean and needn't be a level. Weight in a distant band can pull a mark far out, and the centre too.", "The shares of the highest filled and the lowest empty state are means over any states that are degenerate with them. Those within 0.3 eV can differ, since a flatter band nearby can outweigh that state.", "The empty d shell of Cs isn't projected on, so the other atoms' shares take in part of that weight.", "These states are calculated without spin–orbit coupling, which would split Cs 5p, I 5p and Rb 4p.", "The remaining notes are on the crystal's structure and ground state.", "The gap of a halide in r²SCAN+rVV10 is typically 25 to 35% too narrow, by our tests.", "With spin–orbit coupling a gap in r²SCAN+rVV10 is usually too narrow, so it needn't be nearer the real one than the gap without."], "caution": "Some of these results are doubtful; see the notes after them.", "values": {"filled_shells": {"Cs 5p": {"electrons_per_atom": 6.0, "centre_eV": -6.93, "lower_mark_eV": -7.0, "upper_mark_eV": -6.8}, "Rb 4p": {"electrons_per_atom": 6.0, "centre_eV": -9.26, "lower_mark_eV": -9.4, "upper_mark_eV": -9.2}, "K 3p": {"electrons_per_atom": 6.0, "centre_eV": -12.27, "lower_mark_eV": -12.3, "upper_mark_eV": -12.2}, "I 5p": {"electrons_per_atom": 5.8, "centre_eV": -0.44, "lower_mark_eV": -0.9, "upper_mark_eV": -0.2}}, "shares_within_0.3_eV_of_the_valence_band_top_percent": {"I 5p": 98, "the rest": 2}, "shares_within_0.3_eV_of_the_conduction_band_bottom_percent": {"I 5p": 2, "the rest": 98}, "shares_of_the_highest_filled_state_percent": {"I 5p": 98, "the rest": 2}, "shares_of_the_lowest_empty_state_percent": {"the rest": 100}}, "structure": {"cell": {"a": 10.375, "c": 25.814}, "sites": [["Cs", "3a", 0, 0, 0], ["Cs", "9e", 0.5, 0, 0], ["Rb", "3b", 0, 0, 0.5], ["K", "9d", 0.5, 0, 0.5], ["I", "6c", 0, 0, 0.2414], ["I", "18h", 0.1639, 0.8361, 0.0909]], "relaxed_in": "r²SCAN+rVV10", "starting_structure": "a calculated one from the Alexandria database"}, "ground_state": {"method": "r²SCAN+rVV10", "program": "our DFT code", "energy_above_hull_meV_per_atom": 27, "magnetic_order": "none"}, "notes_on_the_results": {"notes": ["The highest energy at which Cs 5p holds most of the states is −6.72 eV, and the next band begins 5.60 eV above that. The highest energy at which Rb 4p holds most of the states is −9.22 eV, and the next band begins 2.15 eV above that. The highest energy at which K 3p holds most of the states is −12.22 eV, and the next band begins 1.45 eV above that.", "The rest of the states lies in shells that aren't named, such as most elements' outer s, or in no orbital, as between the atoms. At the conduction-band bottom it is so large that the named shells are a poor description. Most metals' empty p shells aren't projected on, so their neighbours' counts and shares take in part of that weight."]}, "run_times": {"this_property": ["Our DFT code, r²SCAN+rVV10 single point with density of states (16 atoms, 3×3×3 k-mesh, 7×7×7 k-mesh for the density of states): 66 s on 16 vCPUs (Intel Xeon)."]}}